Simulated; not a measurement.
{"material": "amorphous Ga₀.₈Ta₀.₂O₁.₇ on GaN", "family": "amorphous insulators on GaN and silicon carbide", "design": {"channel": "GaN", "host": "Ga", "guest": "Ta", "share": 0.2, "nitrogen": 0}, "what": "one periodic stack of amorphous Ga₀.₈Ta₀.₂O₁.₇ and GaN(0001), with two interfaces", "formula": "Ga155Ta9H18N120O84", "method": "Quenched from the melt with the learned potential PET-MAD, and partly relaxed in r²SCAN with the channel's inner planes held. The barriers use this stack's line-up, HSE06 edges for the channel, and dielectric-dependent PBE0 edges for the vibrating glass. The channel is two mirrored halves, whose backs are capped with hydrogen and face each other across a gap.", "check_against_measurements": {"summary": "Barriers for holes were compared with 18 photoemission values from three groups, mostly of simple oxides on GaN. A change of insulator within one group's values was 0.63 eV off, against 1.03 eV for predicting no change, but among the metal oxides alone it was hardly better than predicting no change. Barriers for electrons failed the same check (1.6 eV off, no better than no change), and oxynitrides, the interface's own dipole and the other properties are unchecked.", "properties": {"barrier for holes": {"bar": "missed, with an error in a change of 0.63 eV, where 0.5 was allowed and predicting no change gives 1.03", "least_change_taken_as_resolved": "0.65 eV"}}, "failed": {"barrier for electrons": "an error in a change of 1.63 eV, against a bar of 0.50 and 1.60 for predicting no change"}}, "known_limit": "Against 12 measured cases on GaN and SiC, ten of this method's conduction edges were within about 0.8 eV, as often high as low. MgO's was about 3 eV too low, and that of an oxide of Al and Ti 1.5 eV too high. So a change in the barrier for electrons between insulators was no better than predicting none.", "caveats": ["By our own rule, a cell is partly crystallised if its cations' strongest Bragg peak is over half a perfect crystal's. Glassy ones have 0.15 to 0.4 of it, and some lie between.", "The hybrid's gaps of these glasses can miss those of real films by about 2 eV either way. Silica's is 9.9 eV against a measured 8.9 (Afanas'ev and Stesmans, 2000), and MgO's barriers on GaN are 2.3 eV for holes and 0.1 for electrons, against a measured 1.2 and 2.8 (Supardan and colleagues, 2019)."], "against_photoemission": "This very pair wasn't compared. In the check's Ga₂O₃ on GaN, the insulator's conduction edge over the channel's valence edge is 0.38 eV below one group's measured value, and the barrier for holes is within 0.1 eV of one group's measured value. This design may miss by another amount.", "quench_ps": 13.8, "partly_crystallised": false, "strongest_bragg_peak_of_the_cations": 0.258, "barriers_ev": {"electrons": 0.9, "holes": 1.432}, "r2scan_gap_at_one_k_point_ev": 2.354, "largest_force_left_ev_angstrom": 0.103, "structure_from_learned_potential": {"lattice_angstrom": [[9.567, 5.524, 0.0], [-9.567, 5.524, 0.0], [0.0, 0.0, 45.861]], "sites_fractional": [["Ga", 0.999, 0.503, 0.6115], ["Ga", 0.1696, 0.8314, 0.6127], ["Ga", 0.003, 0.9997, 0.6112], ["Ga", 0.1653, 0.3284, 0.609], ["Ga", 0.3323, 0.6616, 0.6109], ["Ga", 0.3347, 0.1641, 0.6118], ["Ga", 0.4979, 0.4989, 0.6122], ["Ga", 0.6692, 0.8413, 0.6137], ["Ga", 0.4995, 0.9994, 0.6109], ["Ga", 0.6648, 0.335, 0.6125], ["Ga", 0.8352, 0.671, 0.6112], ["Ga", 0.8396, 0.1738, 0.6111], ["N", 0.1672, 0.6667, 0.5977], ["N", 0.3322, 0.9979, 0.5978], ["N", 0.1699, 0.1631, 0.5967], ["N", 0.3334, 0.4973, 0.5966], ["N", 0.498, 0.8313, 0.5979], ["N", 0.4991, 0.3324, 0.598], ["N", 0.6657, 0.6698, 0.5994], ["N", 0.8389, 0.005, 0.5977], ["N", 0.667, 0.1694, 0.598], ["N", 0.8307, 0.5001, 0.5979], ["N", 0.0043, 0.8331, 0.5977], ["N", 0.0027, 0.3397, 0.597], ["Ga", 0.1668, 0.6669, 0.5553], ["Ga", 0.3328, 0.9995, 0.5553], ["Ga", 0.1672, 0.1657, 0.5547], ["Ga", 0.3337, 0.4999, 0.5547], ["Ga", 0.5, 0.8329, 0.5554], ["Ga", 0.4999, 0.3332, 0.5554], ["Ga", 0.6662, 0.6673, 0.556], ["Ga", 0.834, 0.0005, 0.5554], ["Ga", 0.6667, 0.1674, 0.5554], ["Ga", 0.8328, 0.4997, 0.5553], ["Ga", 0.0011, 0.8334, 0.5553], ["Ga", 0.0001, 0.3343, 0.5548], ["N", 0.0, 0.5, 0.5412], ["N", 0.1667, 0.8333, 0.5412], ["N", 0.0, 0.0, 0.5412], ["N", 0.1667, 0.3333, 0.5412], ["N", 0.3333, 0.6667, 0.5412], ["N", 0.3333, 0.1667, 0.5412], ["N", 0.5, 0.5, 0.5412], ["N", 0.6667, 0.8333, 0.5412], ["N", 0.5, 0.0, 0.5412], ["N", 0.6667, 0.3333, 0.5412], ["N", 0.8333, 0.6667, 0.5412], ["N", 0.8333, 0.1667, 0.5412], ["Ga", 0.0, 0.5, 0.4985], ["Ga", 0.1667, 0.8333, 0.4985], ["Ga", 0.0, 0.0, 0.4985], ["Ga", 0.1667, 0.3333, 0.4985], ["Ga", 0.3333, 0.6667, 0.4985], ["Ga", 0.3333, 0.1667, 0.4985], ["Ga", 0.5, 0.5, 0.4985], ["Ga", 0.6667, 0.8333, 0.4985], ["Ga", 0.5, 0.0, 0.4985], ["Ga", 0.6667, 0.3333, 0.4985], ["Ga", 0.8333, 0.6667, 0.4985], ["Ga", 0.8333, 0.1667, 0.4985], ["N", 0.1667, 0.6667, 0.4846], ["N", 0.3333, 1.0, 0.4846], ["N", 0.1667, 0.1667, 0.4846], ["N", 0.3333, 0.5, 0.4846], ["N", 0.5, 0.8333, 0.4846], ["N", 0.5, 0.3333, 0.4846], ["N", 0.6667, 0.6667, 0.4846], ["N", 0.8333, 1.0, 0.4846], ["N", 0.6667, 0.1667, 0.4846], ["N", 0.8333, 0.5, 0.4846], ["N", 0.0, 0.8333, 0.4846], ["N", 1.0, 0.3333, 0.4846], ["Ga", 0.1667, 0.6667, 0.4419], ["Ga", 0.3333, 1.0, 0.4419], ["Ga", 0.1667, 0.1667, 0.4419], ["Ga", 0.3333, 0.5, 0.4419], ["Ga", 0.5, 0.8333, 0.4419], ["Ga", 0.5, 0.3333, 0.4419], ["Ga", 0.6667, 0.6667, 0.4419], ["Ga", 0.8333, 1.0, 0.4419], ["Ga", 0.6667, 0.1667, 0.4419], ["Ga", 0.8333, 0.5, 0.4419], ["Ga", 0.0, 0.8333, 0.4419], ["Ga", 1.0, 0.3333, 0.4419], ["N", 0.0, 0.5, 0.4279], ["N", 0.1667, 0.8333, 0.4279], ["N", 0.0, 0.0, 0.4279], ["N", 0.1667, 0.3333, 0.4279], ["N", 0.3333, 0.6667, 0.4279], ["N", 0.3333, 0.1667, 0.4279], ["N", 0.5, 0.5, 0.4279], ["N", 0.6667, 0.8333, 0.4279], ["N", 0.5, 0.0, 0.4279], ["N", 0.6667, 0.3333, 0.4279], ["N", 0.8333, 0.6667, 0.4279], ["N", 0.8333, 0.1667, 0.4279], ["Ga", 0.0, 0.5, 0.3853], ["Ga", 0.1667, 0.8333, 0.3853], ["Ga", 0.0, 0.0, 0.3853], ["Ga", 0.1667, 0.3333, 0.3853], ["Ga", 0.3333, 0.6667, 0.3853], ["Ga", 0.3333, 0.1667, 0.3853], ["Ga", 0.5, 0.5, 0.3853], ["Ga", 0.6667, 0.8333, 0.3853], ["Ga", 0.5, 0.0, 0.3853], ["Ga", 0.6667, 0.3333, 0.3853], ["Ga", 0.8333, 0.6667, 0.3853], ["Ga", 0.8333, 0.1667, 0.3853], ["N", 0.1667, 0.6667, 0.3713], ["N", 0.3333, 1.0, 0.3713], ["N", 0.1667, 0.1667, 0.3713], ["N", 0.3333, 0.5, 0.3713], ["N", 0.5, 0.8333, 0.3713], ["N", 0.5, 0.3333, 0.3713], ["N", 0.6667, 0.6667, 0.3713], ["N", 0.8333, 1.0, 0.3713], ["N", 0.6667, 0.1667, 0.3713], ["N", 0.8333, 0.5, 0.3713], ["N", 0.0, 0.8333, 0.3713], ["N", 1.0, 0.3333, 0.3713], ["H", 0.3333, 1.0, 0.3491], ["H", 0.1667, 0.1667, 0.3491], ["H", 0.3333, 0.5, 0.3491], ["H", 0.5, 0.8333, 0.3491], ["H", 0.6667, 0.6667, 0.3491], ["H", 0.6667, 0.1667, 0.3491], ["H", 0.8333, 0.5, 0.3491], ["H", 0.0, 0.8333, 0.3491], ["H", 1.0, 0.3333, 0.3491], ["Ga", 0.0123, 0.5072, 0.995], ["Ga", 0.1676, 0.8357, 0.0002], ["Ga", 0.0028, 0.0041, 1.0], ["Ga", 0.1687, 0.3344, 0.9997], ["Ga", 0.3349, 0.6646, 0.0025], ["Ga", 0.3335, 0.1697, 0.0012], ["Ga", 0.5042, 0.5007, 0.0022], ["Ga", 0.666, 0.8336, 0.0013], ["Ga", 0.5005, 0.9969, 0.0018], ["Ga", 0.6675, 0.3303, 0.9994], ["Ga", 0.8405, 0.6746, 0.0005], ["Ga", 0.8308, 0.169, 0.9971], ["N", 0.1689, 0.6696, 0.0141], ["N", 0.3345, 0.0024, 0.0135], ["N", 0.167, 0.1693, 0.0146], ["N", 0.3354, 0.4972, 0.0148], ["N", 0.5001, 0.8316, 0.0157], ["N", 0.5036, 0.3333, 0.0147], ["N", 0.6706, 0.6685, 0.0149], ["N", 0.8345, 0.0032, 0.0126], ["N", 0.666, 0.1662, 0.0146], ["N", 0.8392, 0.5019, 0.0103], ["N", 0.004, 0.8393, 0.0149], ["N", 0.0012, 0.337, 0.0117], ["Ga", 0.1659, 0.6665, 0.0564], ["Ga", 0.3333, 0.0001, 0.0565], ["Ga", 0.1665, 0.1671, 0.0568], ["Ga", 0.3333, 0.499, 0.0571], ["Ga", 0.5002, 0.8331, 0.0575], ["Ga", 0.5008, 0.333, 0.0569], ["Ga", 0.6675, 0.6672, 0.057], ["Ga", 0.8339, 0.0013, 0.0558], ["Ga", 0.6672, 0.1669, 0.0566], ["Ga", 0.8349, 0.5001, 0.0551], ["Ga", 0.0007, 0.8345, 0.0569], ["Ga", 0.9998, 0.3342, 0.0551], ["N", 0.0, 0.5, 0.0706], ["N", 0.1667, 0.8333, 0.0706], ["N", 0.0, 0.0, 0.0706], ["N", 0.1667, 0.3333, 0.0706], ["N", 0.3333, 0.6667, 0.0706], ["N", 0.3333, 0.1667, 0.0706], ["N", 0.5, 0.5, 0.0706], ["N", 0.6667, 0.8333, 0.0706], ["N", 0.5, 0.0, 0.0706], ["N", 0.6667, 0.3333, 0.0706], ["N", 0.8333, 0.6667, 0.0706], ["N", 0.8333, 0.1667, 0.0706], ["Ga", 0.0, 0.5, 0.1133], ["Ga", 0.1667, 0.8333, 0.1133], ["Ga", 0.0, 0.0, 0.1133], ["Ga", 0.1667, 0.3333, 0.1133], ["Ga", 0.3333, 0.6667, 0.1133], ["Ga", 0.3333, 0.1667, 0.1133], ["Ga", 0.5, 0.5, 0.1133], ["Ga", 0.6667, 0.8333, 0.1133], ["Ga", 0.5, 0.0, 0.1133], ["Ga", 0.6667, 0.3333, 0.1133], ["Ga", 0.8333, 0.6667, 0.1133], ["Ga", 0.8333, 0.1667, 0.1133], ["N", 0.1667, 0.6667, 0.1272], ["N", 0.3333, 1.0, 0.1272], ["N", 0.1667, 0.1667, 0.1272], ["N", 0.3333, 0.5, 0.1272], ["N", 0.5, 0.8333, 0.1272], ["N", 0.5, 0.3333, 0.1272], ["N", 0.6667, 0.6667, 0.1272], ["N", 0.8333, 1.0, 0.1272], ["N", 0.6667, 0.1667, 0.1272], ["N", 0.8333, 0.5, 0.1272], ["N", 0.0, 0.8333, 0.1272], ["N", 1.0, 0.3333, 0.1272], ["Ga", 0.1667, 0.6667, 0.1699], ["Ga", 0.3333, 1.0, 0.1699], ["Ga", 0.1667, 0.1667, 0.1699], ["Ga", 0.3333, 0.5, 0.1699], ["Ga", 0.5, 0.8333, 0.1699], ["Ga", 0.5, 0.3333, 0.1699], ["Ga", 0.6667, 0.6667, 0.1699], ["Ga", 0.8333, 1.0, 0.1699], ["Ga", 0.6667, 0.1667, 0.1699], ["Ga", 0.8333, 0.5, 0.1699], ["Ga", 0.0, 0.8333, 0.1699], ["Ga", 1.0, 0.3333, 0.1699], ["N", 0.0, 0.5, 0.1839], ["N", 0.1667, 0.8333, 0.1839], ["N", 0.0, 0.0, 0.1839], ["N", 0.1667, 0.3333, 0.1839], ["N", 0.3333, 0.6667, 0.1839], ["N", 0.3333, 0.1667, 0.1839], ["N", 0.5, 0.5, 0.1839], ["N", 0.6667, 0.8333, 0.1839], ["N", 0.5, 0.0, 0.1839], ["N", 0.6667, 0.3333, 0.1839], ["N", 0.8333, 0.6667, 0.1839], ["N", 0.8333, 0.1667, 0.1839], ["Ga", 0.0, 0.5, 0.2265], ["Ga", 0.1667, 0.8333, 0.2265], ["Ga", 0.0, 0.0, 0.2265], ["Ga", 0.1667, 0.3333, 0.2265], ["Ga", 0.3333, 0.6667, 0.2265], ["Ga", 0.3333, 0.1667, 0.2265], ["Ga", 0.5, 0.5, 0.2265], ["Ga", 0.6667, 0.8333, 0.2265], ["Ga", 0.5, 0.0, 0.2265], ["Ga", 0.6667, 0.3333, 0.2265], ["Ga", 0.8333, 0.6667, 0.2265], ["Ga", 0.8333, 0.1667, 0.2265], ["N", 0.1667, 0.6667, 0.2405], ["N", 0.3333, 1.0, 0.2405], ["N", 0.1667, 0.1667, 0.2405], ["N", 0.3333, 0.5, 0.2405], ["N", 0.5, 0.8333, 0.2405], ["N", 0.5, 0.3333, 0.2405], ["N", 0.6667, 0.6667, 0.2405], ["N", 0.8333, 1.0, 0.2405], ["N", 0.6667, 0.1667, 0.2405], ["N", 0.8333, 0.5, 0.2405], ["N", 0.0, 0.8333, 0.2405], ["N", 1.0, 0.3333, 0.2405], ["H", 0.3333, 1.0, 0.2627], ["H", 0.1667, 0.1667, 0.2627], ["H", 0.3333, 0.5, 0.2627], ["H", 0.5, 0.8333, 0.2627], ["H", 0.6667, 0.6667, 0.2627], ["H", 0.6667, 0.1667, 0.2627], ["H", 0.8333, 0.5, 0.2627], ["H", 0.0, 0.8333, 0.2627], ["H", 1.0, 0.3333, 0.2627], ["O", 0.8834, 0.0436, 0.752], ["O", 0.1462, 0.2944, 0.648], ["O", 0.7189, 0.5629, 0.7031], ["O", 0.2957, 0.6137, 0.6501], ["Ga", 0.1655, 0.6444, 0.6715], ["O", 0.2025, 0.0142, 0.9161], ["O", 0.0037, 0.8314, 0.858], ["O", 0.4407, 0.7358, 0.7568], ["Ga", 0.9303, 0.2769, 0.6861], ["O", 0.3547, 0.1544, 0.6533], ["O", 0.0963, 0.445, 0.905], ["O", 0.8447, 0.8458, 0.701], ["O", 0.6332, 0.8013, 0.9615], ["O", 0.4417, 0.9832, 0.7062], ["Ga", 0.5739, 0.8364, 0.8273], ["Ta", 0.0453, 0.8574, 0.8188], ["Ta", 0.7615, 0.2363, 0.8244], ["Ga", 0.1687, 0.0036, 0.7391], ["Ga", 0.2034, 0.4367, 0.8155], ["Ga", 0.6784, 0.6754, 0.9468], ["Ga", 0.4741, 0.8859, 0.8842], ["O", 0.3701, 0.952, 0.8653], ["Ga", 0.6674, 0.0332, 0.6662], ["O", 0.6159, 0.8441, 0.7104], ["Ga", 0.9852, 0.8445, 0.6777], ["O", 0.2669, 0.6921, 0.7066], ["O", 0.3463, 0.6501, 0.9628], ["O", 0.6714, 0.6156, 0.9093], ["Ta", 0.796, 0.9617, 0.8851], ["O", 0.795, 0.1038, 0.8078], ["Ta", 0.3738, 0.3758, 0.733], ["O", 0.4759, 0.2784, 0.7128], ["O", 0.5074, 0.973, 0.9619], ["Ga", 0.3383, 0.9897, 0.6736], ["O", 0.446, 0.2811, 0.9069], ["Ga", 0.4427, 0.8185, 0.7209], ["O", 0.0896, 0.2647, 0.7957], ["O", 0.3334, 0.2058, 0.9614], ["O", 0.5994, 0.8544, 0.908], ["Ga", 0.8083, 0.3471, 0.7406], ["O", 0.5456, 0.5023, 0.9622], ["O", 0.7192, 0.7108, 0.7504], ["Ga", 0.0553, 0.2319, 0.7532], ["O", 0.8479, 0.382, 0.7996], ["O", 0.8921, 0.3003, 0.8563], ["Ga", 0.4061, 0.9978, 0.8252], ["O", 0.3278, 0.0274, 0.7548], ["O", 0.8878, 0.8914, 0.9094], ["O", 0.4319, 0.8581, 0.8095], ["O", 0.4574, 0.4688, 0.6517], ["O", 0.1431, 0.8332, 0.9605], ["O", 0.7527, 0.1145, 0.701], ["O", 0.491, 0.46, 0.7644], ["Ta", 0.0194, 0.2863, 0.883], ["Ga", 0.3062, 0.6931, 0.7876], ["O", 0.8401, 0.3869, 0.699], ["Ga", 0.9631, 0.1183, 0.8182], ["O", 0.5349, 0.0839, 0.9081], ["O", 0.9659, 0.6842, 0.8041], ["O", 0.0769, 0.5447, 0.9554], ["Ga", 0.5004, 0.3362, 0.9442], ["Ga", 0.6407, 0.1378, 0.9426], ["O", 0.6553, 0.9753, 0.8573], ["O", 0.8574, 0.6888, 0.6512], ["O", 0.1726, 0.3447, 0.8518], ["O", 0.6784, 0.8859, 0.6515], ["Ga", 0.3021, 0.3043, 0.8722], ["Ta", 0.3626, 0.0882, 0.8938], ["O", 0.6582, 0.3836, 0.6533], ["O", 0.1782, 0.3373, 0.9588], ["Ga", 0.8328, 0.8776, 0.7711], ["O", 0.0347, 0.0268, 0.9595], ["Ga", 0.8205, 0.9981, 0.7129], ["O", 0.5025, 0.0148, 0.6511], ["Ga", 0.1756, 0.1805, 0.94], ["Ga", 0.1327, 0.148, 0.6758], ["O", 0.1968, 0.1848, 0.7451], ["Ga", 0.6511, 0.6949, 0.7097], ["Ga", 0.0134, 0.8704, 0.9384], ["O", 0.8069, 0.5386, 0.866], ["O", 0.875, 0.5308, 0.7532], ["Ta", 0.8221, 0.522, 0.6761], ["O", 0.326, 0.7843, 0.9162], ["O", 0.8513, 0.7279, 0.9615], ["O", 0.3889, 0.5582, 0.9134], ["O", 0.155, 0.6388, 0.7608], ["O", 0.4597, 0.4672, 0.8622], ["O", 0.8064, 0.1814, 0.9585], ["O", 0.2008, 0.8251, 0.6541], ["Ga", 0.9981, 0.5515, 0.7863], ["O", 0.3114, 0.1518, 0.8604], ["O", 0.6478, 0.2069, 0.7528], ["Ga", 0.1457, 0.7104, 0.9331], ["O", 0.8288, 0.2017, 0.65], ["O", 0.6276, 0.291, 0.9588], ["O", 0.1417, 0.5635, 0.8126], ["O", 0.9467, 0.0779, 0.8576], ["O", 0.9981, 0.719, 0.9128], ["O", 0.1124, 0.4479, 0.69], ["Ga", 0.8866, 0.6837, 0.7351], ["Ga", 0.2189, 0.4988, 0.938], ["O", 0.2335, 0.4229, 0.7442], ["O", 0.3778, 0.5746, 0.8023], ["O", 0.4642, 0.5446, 0.7095], ["O", 0.4554, 0.7253, 0.8599], ["O", 0.9855, 0.6918, 0.6987], ["O", 0.1651, 0.9947, 0.6967], ["O", 0.6633, 0.7912, 0.7988], ["O", 0.233, 0.9525, 0.8127], ["O", 0.9773, 0.3459, 0.743], ["O", 0.9979, 0.8568, 0.754], ["Ga", 0.5323, 0.6413, 0.7748], ["O", 0.0352, 0.9932, 0.6507], ["Ga", 0.4852, 0.1304, 0.734], ["Ga", 0.283, 0.4541, 0.6689], ["Ga", 0.4776, 0.8085, 0.9429], ["O", 0.9894, 0.5369, 0.6516], ["O", 0.1647, 0.2418, 0.9023], ["Ta", 0.5213, 0.6253, 0.884], ["Ta", 0.8543, 0.6947, 0.8837], ["Ga", 0.1522, 0.5238, 0.7299], ["O", 0.867, 0.1385, 0.9046], ["Ga", 0.4687, 0.3275, 0.6728], ["O", 0.9986, 0.155, 0.6992], ["O", 0.9559, 0.9567, 0.8041], ["O", 0.7233, 0.7671, 0.8657], ["O", 0.2889, 0.3093, 0.6907], ["O", 0.5685, 0.1644, 0.8255]]}, "structure_after_r2scan": {"lattice_angstrom": [[9.567, 5.524, 0.0], [-9.567, 5.524, 0.0], [0.0, 0.0, 45.861]], "sites_fractional": [["Ga", 0.9982, 0.5022, 0.612], ["Ga", 0.1685, 0.8296, 0.6131], ["Ga", 0.0027, 0.9982, 0.6116], ["Ga", 0.1643, 0.3272, 0.6093], ["Ga", 0.3319, 0.6602, 0.6113], ["Ga", 0.3335, 0.1632, 0.6123], ["Ga", 0.497, 0.497, 0.6124], ["Ga", 0.6674, 0.8408, 0.6143], ["Ga", 0.4979, 0.999, 0.6108], ["Ga", 0.6645, 0.3332, 0.6124], ["Ga", 0.8351, 0.67, 0.6115], ["Ga", 0.8386, 0.1728, 0.611], ["N", 0.1668, 0.6653, 0.598], ["N", 0.3304, 0.997, 0.598], ["N", 0.1689, 0.1621, 0.597], ["N", 0.3328, 0.4961, 0.5969], ["N", 0.4966, 0.8306, 0.5981], ["N", 0.4983, 0.331, 0.5981], ["N", 0.6652, 0.6693, 0.5999], ["N", 0.8381, 0.0036, 0.5982], ["N", 0.6664, 0.1679, 0.5979], ["N", 0.8304, 0.4995, 0.5981], ["N", 0.0038, 0.832, 0.5978], ["N", 0.0022, 0.3389, 0.5972], ["Ga", 0.1668, 0.6668, 0.5554], ["Ga", 0.3325, 0.9995, 0.5554], ["Ga", 0.1672, 0.1655, 0.5549], ["Ga", 0.3336, 0.4998, 0.5549], ["Ga", 0.4997, 0.8328, 0.5556], ["Ga", 0.4996, 0.3329, 0.5555], ["Ga", 0.6662, 0.6674, 0.5563], ["Ga", 0.834, 0.0003, 0.5556], ["Ga", 0.6666, 0.1673, 0.5553], ["Ga", 0.8328, 0.4997, 0.5554], ["Ga", 0.0011, 0.8334, 0.5554], ["Ga", 0.0001, 0.3345, 0.5549], ["N", 0.0, 0.5, 0.5412], ["N", 0.1667, 0.8333, 0.5412], ["N", 0.0, 0.0, 0.5412], ["N", 0.1667, 0.3333, 0.5412], ["N", 0.3333, 0.6667, 0.5412], ["N", 0.3333, 0.1667, 0.5412], ["N", 0.5, 0.5, 0.5412], ["N", 0.6667, 0.8333, 0.5412], ["N", 0.5, 0.0, 0.5412], ["N", 0.6667, 0.3333, 0.5412], ["N", 0.8333, 0.6667, 0.5412], ["N", 0.8333, 0.1667, 0.5412], ["Ga", 0.0, 0.5, 0.4985], ["Ga", 0.1667, 0.8333, 0.4985], ["Ga", 0.0, 0.0, 0.4985], ["Ga", 0.1667, 0.3333, 0.4985], ["Ga", 0.3333, 0.6667, 0.4985], ["Ga", 0.3333, 0.1667, 0.4985], ["Ga", 0.5, 0.5, 0.4985], ["Ga", 0.6667, 0.8333, 0.4985], ["Ga", 0.5, 0.0, 0.4985], ["Ga", 0.6667, 0.3333, 0.4985], ["Ga", 0.8333, 0.6667, 0.4985], ["Ga", 0.8333, 0.1667, 0.4985], ["N", 0.1667, 0.6667, 0.4846], ["N", 0.3333, 1.0, 0.4846], ["N", 0.1667, 0.1667, 0.4846], ["N", 0.3333, 0.5, 0.4846], ["N", 0.5, 0.8333, 0.4846], ["N", 0.5, 0.3333, 0.4846], ["N", 0.6667, 0.6667, 0.4846], ["N", 0.8333, 1.0, 0.4846], ["N", 0.6667, 0.1667, 0.4846], ["N", 0.8333, 0.5, 0.4846], ["N", 0.0, 0.8333, 0.4846], ["N", 1.0, 0.3333, 0.4846], ["Ga", 0.1667, 0.6667, 0.4419], ["Ga", 0.3333, 1.0, 0.4419], ["Ga", 0.1667, 0.1667, 0.4419], ["Ga", 0.3333, 0.5, 0.4419], ["Ga", 0.5, 0.8333, 0.4419], ["Ga", 0.5, 0.3333, 0.4419], ["Ga", 0.6667, 0.6667, 0.4419], ["Ga", 0.8333, 1.0, 0.4419], ["Ga", 0.6667, 0.1667, 0.4419], ["Ga", 0.8333, 0.5, 0.4419], ["Ga", 0.0, 0.8333, 0.4419], ["Ga", 1.0, 0.3333, 0.4419], ["N", 0.0, 0.5, 0.4279], ["N", 0.1667, 0.8333, 0.4279], ["N", 0.0, 0.0, 0.4279], ["N", 0.1667, 0.3333, 0.4279], ["N", 0.3333, 0.6667, 0.4279], ["N", 0.3333, 0.1667, 0.4279], ["N", 0.5, 0.5, 0.4279], ["N", 0.6667, 0.8333, 0.4279], ["N", 0.5, 0.0, 0.4279], ["N", 0.6667, 0.3333, 0.4279], ["N", 0.8333, 0.6667, 0.4279], ["N", 0.8333, 0.1667, 0.4279], ["Ga", 0.0, 0.5, 0.3853], ["Ga", 0.1667, 0.8333, 0.3853], ["Ga", 0.0, 0.0, 0.3853], ["Ga", 0.1667, 0.3333, 0.3853], ["Ga", 0.3333, 0.6667, 0.3853], ["Ga", 0.3333, 0.1667, 0.3853], ["Ga", 0.5, 0.5, 0.3853], ["Ga", 0.6667, 0.8333, 0.3853], ["Ga", 0.5, 0.0, 0.3853], ["Ga", 0.6667, 0.3333, 0.3853], ["Ga", 0.8333, 0.6667, 0.3853], ["Ga", 0.8333, 0.1667, 0.3853], ["N", 0.1667, 0.6667, 0.3713], ["N", 0.3333, 1.0, 0.3713], ["N", 0.1667, 0.1667, 0.3713], ["N", 0.3333, 0.5, 0.3713], ["N", 0.5, 0.8333, 0.3713], ["N", 0.5, 0.3333, 0.3713], ["N", 0.6667, 0.6667, 0.3713], ["N", 0.8333, 1.0, 0.3713], ["N", 0.6667, 0.1667, 0.3713], ["N", 0.8333, 0.5, 0.3713], ["N", 0.0, 0.8333, 0.3713], ["N", 1.0, 0.3333, 0.3713], ["H", 0.3333, 1.0, 0.3491], ["H", 0.1667, 0.1667, 0.3491], ["H", 0.3333, 0.5, 0.3491], ["H", 0.5, 0.8333, 0.3491], ["H", 0.6667, 0.6667, 0.3491], ["H", 0.6667, 0.1667, 0.3491], ["H", 0.8333, 0.5, 0.3491], ["H", 0.0, 0.8333, 0.3491], ["H", 1.0, 0.3333, 0.3491], ["Ga", 0.0092, 0.5049, 0.9956], ["Ga", 0.1642, 0.8337, 0.9999], ["Ga", 0.0007, 0.0028, 0.9999], ["Ga", 0.1671, 0.3332, 0.9997], ["Ga", 0.3333, 0.6634, 0.002], ["Ga", 0.3317, 0.1686, 0.0014], ["Ga", 0.5019, 0.4997, 0.002], ["Ga", 0.665, 0.8326, 0.0007], ["Ga", 0.4988, 0.9963, 0.0017], ["Ga", 0.6652, 0.331, 0.9996], ["Ga", 0.8383, 0.6737, 0.0002], ["Ga", 0.8294, 0.1692, 0.9974], ["N", 0.1678, 0.6686, 0.0139], ["N", 0.3321, 0.0004, 0.0133], ["N", 0.165, 0.1679, 0.0146], ["N", 0.3337, 0.4967, 0.0147], ["N", 0.4991, 0.8307, 0.0153], ["N", 0.5014, 0.333, 0.0149], ["N", 0.6688, 0.6677, 0.0147], ["N", 0.8326, 0.0024, 0.0125], ["N", 0.6639, 0.166, 0.0145], ["N", 0.8377, 0.5017, 0.0106], ["N", 0.0017, 0.8381, 0.0148], ["N", 0.0001, 0.3359, 0.0121], ["Ga", 0.166, 0.6666, 0.0563], ["Ga", 0.3329, 0.9998, 0.0564], ["Ga", 0.1661, 0.167, 0.0568], ["Ga", 0.3331, 0.499, 0.057], ["Ga", 0.5, 0.8329, 0.0573], ["Ga", 0.5006, 0.3332, 0.057], ["Ga", 0.6672, 0.6671, 0.0569], ["Ga", 0.8335, 0.001, 0.0558], ["Ga", 0.6668, 0.1668, 0.0566], ["Ga", 0.8347, 0.5002, 0.0552], ["Ga", 0.0004, 0.8344, 0.0568], ["Ga", 0.9997, 0.334, 0.0553], ["N", 0.0, 0.5, 0.0706], ["N", 0.1667, 0.8333, 0.0706], ["N", 0.0, 0.0, 0.0706], ["N", 0.1667, 0.3333, 0.0706], ["N", 0.3333, 0.6667, 0.0706], ["N", 0.3333, 0.1667, 0.0706], ["N", 0.5, 0.5, 0.0706], ["N", 0.6667, 0.8333, 0.0706], ["N", 0.5, 0.0, 0.0706], ["N", 0.6667, 0.3333, 0.0706], ["N", 0.8333, 0.6667, 0.0706], ["N", 0.8333, 0.1667, 0.0706], ["Ga", 0.0, 0.5, 0.1133], ["Ga", 0.1667, 0.8333, 0.1133], ["Ga", 0.0, 0.0, 0.1133], ["Ga", 0.1667, 0.3333, 0.1133], ["Ga", 0.3333, 0.6667, 0.1133], ["Ga", 0.3333, 0.1667, 0.1133], ["Ga", 0.5, 0.5, 0.1133], ["Ga", 0.6667, 0.8333, 0.1133], ["Ga", 0.5, 0.0, 0.1133], ["Ga", 0.6667, 0.3333, 0.1133], ["Ga", 0.8333, 0.6667, 0.1133], ["Ga", 0.8333, 0.1667, 0.1133], ["N", 0.1667, 0.6667, 0.1272], ["N", 0.3333, 1.0, 0.1272], ["N", 0.1667, 0.1667, 0.1272], ["N", 0.3333, 0.5, 0.1272], ["N", 0.5, 0.8333, 0.1272], ["N", 0.5, 0.3333, 0.1272], ["N", 0.6667, 0.6667, 0.1272], ["N", 0.8333, 1.0, 0.1272], ["N", 0.6667, 0.1667, 0.1272], ["N", 0.8333, 0.5, 0.1272], ["N", 0.0, 0.8333, 0.1272], ["N", 1.0, 0.3333, 0.1272], ["Ga", 0.1667, 0.6667, 0.1699], ["Ga", 0.3333, 1.0, 0.1699], ["Ga", 0.1667, 0.1667, 0.1699], ["Ga", 0.3333, 0.5, 0.1699], ["Ga", 0.5, 0.8333, 0.1699], ["Ga", 0.5, 0.3333, 0.1699], ["Ga", 0.6667, 0.6667, 0.1699], ["Ga", 0.8333, 1.0, 0.1699], ["Ga", 0.6667, 0.1667, 0.1699], ["Ga", 0.8333, 0.5, 0.1699], ["Ga", 0.0, 0.8333, 0.1699], ["Ga", 1.0, 0.3333, 0.1699], ["N", 0.0, 0.5, 0.1839], ["N", 0.1667, 0.8333, 0.1839], ["N", 0.0, 0.0, 0.1839], ["N", 0.1667, 0.3333, 0.1839], ["N", 0.3333, 0.6667, 0.1839], ["N", 0.3333, 0.1667, 0.1839], ["N", 0.5, 0.5, 0.1839], ["N", 0.6667, 0.8333, 0.1839], ["N", 0.5, 0.0, 0.1839], ["N", 0.6667, 0.3333, 0.1839], ["N", 0.8333, 0.6667, 0.1839], ["N", 0.8333, 0.1667, 0.1839], ["Ga", 0.0, 0.5, 0.2265], ["Ga", 0.1667, 0.8333, 0.2265], ["Ga", 0.0, 0.0, 0.2265], ["Ga", 0.1667, 0.3333, 0.2265], ["Ga", 0.3333, 0.6667, 0.2265], ["Ga", 0.3333, 0.1667, 0.2265], ["Ga", 0.5, 0.5, 0.2265], ["Ga", 0.6667, 0.8333, 0.2265], ["Ga", 0.5, 0.0, 0.2265], ["Ga", 0.6667, 0.3333, 0.2265], ["Ga", 0.8333, 0.6667, 0.2265], ["Ga", 0.8333, 0.1667, 0.2265], ["N", 0.1667, 0.6667, 0.2405], ["N", 0.3333, 1.0, 0.2405], ["N", 0.1667, 0.1667, 0.2405], ["N", 0.3333, 0.5, 0.2405], ["N", 0.5, 0.8333, 0.2405], ["N", 0.5, 0.3333, 0.2405], ["N", 0.6667, 0.6667, 0.2405], ["N", 0.8333, 1.0, 0.2405], ["N", 0.6667, 0.1667, 0.2405], ["N", 0.8333, 0.5, 0.2405], ["N", 0.0, 0.8333, 0.2405], ["N", 1.0, 0.3333, 0.2405], ["H", 0.3333, 1.0, 0.2627], ["H", 0.1667, 0.1667, 0.2627], ["H", 0.3333, 0.5, 0.2627], ["H", 0.5, 0.8333, 0.2627], ["H", 0.6667, 0.6667, 0.2627], ["H", 0.6667, 0.1667, 0.2627], ["H", 0.8333, 0.5, 0.2627], ["H", 0.0, 0.8333, 0.2627], ["H", 1.0, 0.3333, 0.2627], ["O", 0.876, 0.0313, 0.7511], ["O", 0.1465, 0.2932, 0.6484], ["O", 0.6889, 0.5432, 0.6986], ["O", 0.2983, 0.612, 0.6508], ["Ga", 0.1657, 0.638, 0.6716], ["O", 0.1935, 0.0059, 0.9169], ["O", 0.9785, 0.8171, 0.8518], ["O", 0.417, 0.7178, 0.7582], ["Ga", 0.9296, 0.2726, 0.6859], ["O", 0.3477, 0.1516, 0.6541], ["O", 0.0811, 0.432, 0.9056], ["O", 0.8351, 0.8422, 0.6994], ["O", 0.6324, 0.8003, 0.9607], ["O", 0.4364, 0.9729, 0.7061], ["Ga", 0.5543, 0.8233, 0.8275], ["Ta", 0.0261, 0.8391, 0.8117], ["Ta", 0.7432, 0.2115, 0.8248], ["Ga", 0.1747, 0.9974, 0.7405], ["Ga", 0.1809, 0.4154, 0.8171], ["Ga", 0.6737, 0.6708, 0.9458], ["Ga", 0.4186, 0.827, 0.8838], ["O", 0.3592, 0.9382, 0.8671], ["Ga", 0.6629, 0.0364, 0.6659], ["O", 0.6109, 0.8335, 0.7154], ["Ga", 0.9795, 0.8408, 0.6788], ["O", 0.2564, 0.6857, 0.708], ["O", 0.3444, 0.6473, 0.9622], ["O", 0.6584, 0.6029, 0.9087], ["Ta", 0.7752, 0.9507, 0.8847], ["O", 0.7787, 0.083, 0.8067], ["Ta", 0.3676, 0.3662, 0.7331], ["O", 0.4703, 0.2681, 0.7133], ["O", 0.5068, 0.9737, 0.9616], ["Ga", 0.333, 0.9854, 0.6739], ["O", 0.4189, 0.279, 0.9072], ["Ga", 0.4342, 0.8074, 0.7221], ["O", 0.0742, 0.2451, 0.7967], ["O", 0.3291, 0.2008, 0.9618], ["O", 0.573, 0.8453, 0.9067], ["Ga", 0.8031, 0.3349, 0.7395], ["O", 0.5377, 0.5002, 0.9619], ["O", 0.7403, 0.7089, 0.7501], ["Ga", 0.0481, 0.2189, 0.7538], ["O", 0.8284, 0.3564, 0.8001], ["O", 0.8778, 0.2824, 0.8561], ["Ga", 0.3856, 0.9848, 0.8265], ["O", 0.3345, 0.0247, 0.7562], ["O", 0.8684, 0.8767, 0.9088], ["O", 0.4069, 0.8396, 0.8114], ["O", 0.4548, 0.4627, 0.6519], ["O", 0.1297, 0.8226, 0.9604], ["O", 0.7476, 0.1093, 0.7009], ["O", 0.4874, 0.455, 0.7645], ["Ta", 0.0037, 0.2717, 0.8839], ["Ga", 0.2822, 0.6759, 0.7896], ["O", 0.8379, 0.3825, 0.6989], ["Ga", 0.9455, 0.0987, 0.819], ["O", 0.5295, 0.1074, 0.9108], ["O", 0.943, 0.6554, 0.8043], ["O", 0.0687, 0.5365, 0.9559], ["Ga", 0.4933, 0.3337, 0.9435], ["Ga", 0.6407, 0.1445, 0.9431], ["O", 0.6486, 0.9629, 0.8551], ["O", 0.8621, 0.6862, 0.6515], ["O", 0.1587, 0.3293, 0.8533], ["O", 0.6695, 0.8857, 0.6521], ["Ga", 0.29, 0.2897, 0.8737], ["Ta", 0.3561, 0.0807, 0.895], ["O", 0.6566, 0.3759, 0.6529], ["O", 0.1762, 0.3346, 0.9588], ["Ga", 0.7902, 0.8691, 0.7725], ["O", 0.0275, 0.0217, 0.9594], ["Ga", 0.814, 0.9914, 0.712], ["O", 0.4996, 0.0204, 0.6509], ["Ga", 0.1715, 0.1752, 0.9403], ["Ga", 0.1314, 0.1448, 0.6758], ["O", 0.192, 0.1746, 0.7458], ["Ga", 0.6499, 0.6857, 0.7115], ["Ga", 0.0038, 0.8661, 0.9374], ["O", 0.7918, 0.5297, 0.8661], ["O", 0.8617, 0.5134, 0.7539], ["Ta", 0.8165, 0.5191, 0.6769], ["O", 0.3027, 0.7661, 0.9168], ["O", 0.8448, 0.7212, 0.961], ["O", 0.3723, 0.5416, 0.9116], ["O", 0.1361, 0.6182, 0.7621], ["O", 0.4476, 0.45, 0.8606], ["O", 0.8049, 0.1844, 0.959], ["O", 0.199, 0.8202, 0.6546], ["Ga", 0.9777, 0.5248, 0.7874], ["O", 0.3067, 0.1416, 0.8609], ["O", 0.6466, 0.1929, 0.7524], ["Ga", 0.1233, 0.6963, 0.9332], ["O", 0.8273, 0.2013, 0.6501], ["O", 0.6246, 0.2956, 0.9593], ["O", 0.1195, 0.542, 0.8144], ["O", 0.9326, 0.0645, 0.8586], ["O", 0.9886, 0.7162, 0.9111], ["O", 0.1113, 0.4423, 0.6905], ["Ga", 0.9003, 0.6855, 0.7411], ["Ga", 0.2117, 0.4939, 0.9376], ["O", 0.2262, 0.411, 0.7455], ["O", 0.3532, 0.5545, 0.8041], ["O", 0.4545, 0.5395, 0.7111], ["O", 0.436, 0.7021, 0.859], ["O", 0.9643, 0.6846, 0.7021], ["O", 0.1602, 0.985, 0.698], ["O", 0.6326, 0.7716, 0.7974], ["O", 0.2162, 0.9398, 0.8128], ["O", 0.9712, 0.3335, 0.743], ["O", 0.0277, 0.8487, 0.7606], ["Ga", 0.4942, 0.6153, 0.7764], ["O", 0.0334, 0.9894, 0.6512], ["Ga", 0.4853, 0.1216, 0.7338], ["Ga", 0.2848, 0.4511, 0.6695], ["Ga", 0.4761, 0.8091, 0.9434], ["O", 0.9901, 0.5344, 0.6522], ["O", 0.1443, 0.2234, 0.9027], ["Ta", 0.51, 0.6035, 0.8832], ["Ta", 0.8482, 0.6934, 0.8809], ["Ga", 0.1457, 0.5123, 0.7307], ["O", 0.8448, 0.1246, 0.9047], ["Ga", 0.4729, 0.3258, 0.6733], ["O", 0.9945, 0.1488, 0.6989], ["O", 0.9223, 0.9346, 0.8032], ["O", 0.7035, 0.7531, 0.8652], ["O", 0.2861, 0.3046, 0.6915], ["O", 0.5515, 0.1455, 0.8264]]}, "definitions": "The barrier for holes is the channel's valence edge less the insulator's, and that for electrons is the insulator's conduction edge less the channel's. By our own rule, the glass's valence edge passes over one filled level for every 20 anions, which in oxides usually puts it 0.2 to 0.7 eV under the highest, and with nitrogen can put it further. Its conduction edge passes over up to as many empty levels that are spread over fewer than ten atoms.", "run_times": ["r²SCAN and HSE06 on the channel's crystal (4 atoms): 11 s on 16 vCPUs (Intel Xeon).", "melt, quench and vibrations of the glass with PET-MAD, 6 runs (119 atoms): 1,304 to 4,100 s each on 4 vCPUs (AMD EPYC, Intel Xeon).", "r²SCAN relaxation of the glass in the DFT code, 6 runs (119 atoms): 457 to 924 s each on 16 vCPUs (AMD EPYC, Intel Xeon).", "levels of the glass in the DFT code, once with HSE06 and twice with dielectric-dependent PBE0, 6 runs (119 atoms): 410 to 1,255 s each on 16 vCPUs (AMD EPYC, Intel Xeon).", "melt and quench of the insulator on the channel with PET-MAD, 10 runs (296 atoms): 1,293 to 9,352 s each on 16 vCPUs (AMD EPYC).", "r²SCAN relaxation of the stack in the DFT code, 10 runs (386 atoms): 459 to 924 s each on 16 vCPUs (Intel Xeon)."]}